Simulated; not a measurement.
{"material": "amorphous SiO₂/largely crystalline HfO₂ with an oxide layer of 50% Mg and 50% W, at 3.6×10¹⁴ cations/cm²", "family": "thinner and thicker dipole layers between amorphous silica and largely crystalline hafnia", "design": {"dopant": "Mg", "codopant": "W", "share": 50, "cations": 4}, "added_cations_1e14_per_cm2": {"Mg": 1.81, "W": 1.81}, "method": "Learned potentials made this structure. NEP89 quenched the two films, and PET-MAD relaxed them, and then, with every mass set to 25 u, melted the middle of the stack at 5000 K, held it at 3200 K for 4.5 ps, cooled it to 1400 K in 9 ps and then to 100 K, and relaxed it. r²SCAN at 500 eV (PAW, Γ point, dipole correction) then relaxed it for up to 12 steps, towards 0.12 eV/Å. Atoms tagged 0 stayed where the potentials put them, and those tagged 2 moved as one body. The undoped stacks' and crystalline oxides' values were calculated beforehand in the DFT code, with the same PAW files. A threshold shift is the vacuum step of a blank, which is the same stack with a layer of HfO₂, less this stack's. The blank's layer has as many cations as this one. What HSE06 adds to the blank is taken from a blank with eight. No cell was tested for whether bonds still join the silica to the hafnia.", "check_against_measurements": "At this dose the method failed its check. With La, Al and Y, mean shifts from the blank were 0.165 V off, where predicting no shift gives 0.166, though the three came out in the measured order. From the stack with no layer, which wasn't the check's zero, they were 0.05 V off. The measured values were interpolated or scaled from other doses, and the other elements and quantities are unchecked at this one. Measured with Mg alone, in other stacks: −0.2 V (Ritzenthaler et al., ICICDT 2015) and −0.5 V (Sato et al., VLSI Symposium 2008), both at unknown doses. No measured shift was compared for W.", "limits": "There is no silicon channel, gate metal or fixed charge, and the layer was put at the interface by hand. The potentials have no explicit long-range electrostatics. PET-MAD's energies favour large dipoles more than r²SCAN's do, so it probably exaggerates differences between layers. The slab's free faces can set its gap. The melt's height is fixed by an assumed volume for each oxide, which the added thickness mostly repeats.", "note": "This is one small glass. Its step scatters from glass to glass by 0.6 to 1.2 V, depending on the layer, so only the mean of many is a prediction. A state's shares are as the DFT code divides it among the atoms, and another division would give other shares.", "zero_of_the_shifts": "The blank only adds HfO₂ to HfO₂, which should shift nothing, yet its vacuum step lies 0.21 ± 0.05 V from that of the stack with no layer, for an unknown cause. So the zero of these shifts is unsure by about that much, and those from the blank were mostly more negative than the measured ones.", "threshold_shift_of_all_cells_V": {"mean": -0.209, "standard_error": 0.069, "cells": 128, "mean_from_the_stack_with_no_layer": 0.004}, "r2SCAN": {"vacuum_step_hafnia_less_silica_eV": -1.738, "slab_gap_eV": 2.623, "highest_filled_state_shares": {"Si": 0.04, "O": 0.93, "Hf": 0.01, "W": 0.0, "Mg": 0.01}, "lowest_empty_state_shares": {"Si": 0.01, "O": 0.39, "Hf": 0.04, "W": 0.56, "Mg": 0.0}, "threshold_shift_V": 0.404, "largest_force_left_eV_per_angstrom": 0.079, "dopants": {"Mg": {"effective_coordination_number": 4.18, "oxygen_bond_angstrom": 1.993, "share_of_its_oxygens_on_Si": 0.25, "share_of_its_oxygens_on_Hf": 0.75}, "W": {"effective_coordination_number": 4.92, "oxygen_bond_angstrom": 1.855, "share_of_its_oxygens_on_Si": 0.22, "share_of_its_oxygens_on_Hf": 0.56}}, "Si_O_Si_bridges": 43, "oxygens_on_one_Si": 10, "O_O_bonds": 0}, "structure_from_the_learned_potentials": {"cell_angstrom": [10.5, 10.5, 28.0], "elements": "Si O O Si Si O O O O Si O O O Si O Si O Si O O O O Si O Si Si Si Si O O Si O O O Si Si Si Si O O O O Si O O O Si O O O O O O O O Si O O O O O O O O O Si O Si O Si O Si O O O Hf O O Hf O Hf Hf Hf O O Hf Hf O Hf O O O Hf O Hf O O O O O Hf Hf O O Hf O Hf O O O O O O Hf Hf O O Hf O O O O O Hf O Hf O O O Hf O Hf O O O Hf Hf O O Hf O O O O O O O W O O O O Mg Mg W O", "tags": "011110101110101011011100011100110011010010000101001111111101111000100001212211212121211222211211112122212211112111122122121122222212211212112121111111111111", "positions_angstrom": [[6.169, 8.598, 8.456], [0.646, 10.059, 11.136], [9.882, 3.063, 9.832], [9.552, 9.851, 10.878], [6.871, 9.959, 15.947], [3.147, 6.063, 6.697], [3.077, 5.603, 10.948], [7.966, 6.501, 5.953], [5.31, 8.379, 9.873], [7.433, 9.304, 13.098], [5.236, 10.118, 15.774], [3.481, 0.656, 8.116], [5.752, 5.646, 11.742], [1.668, 5.991, 7.387], [6.041, 9.421, 12.225], [1.436, 3.488, 6.088], [2.765, 2.686, 13.975], [3.996, 3.466, 13.416], [7.749, 8.847, 8.647], [7.819, 5.133, 13.963], [5.1, 1.397, 10.087], [1.55, 7.65, 11.287], [9.06, 3.06, 6.433], [9.16, 4.525, 7.078], [2.323, 1.757, 8.304], [9.685, 4.218, 10.942], [6.644, 5.161, 10.501], [1.679, 6.271, 10.445], [2.502, 4.258, 5.074], [5.231, 5.897, 5.297], [8.404, 7.556, 9.379], [8.101, 4.552, 10.855], [0.892, 1.212, 8.826], [1.892, 6.64, 8.867], [4.8, 8.784, 11.37], [9.199, 4.236, 13.91], [6.396, 6.218, 6.441], [1.898, 9.179, 11.667], [6.425, 4.864, 7.378], [9.197, 1.808, 7.467], [3.516, 9.992, 18.1], [5.918, 7.503, 7.296], [6.14, 3.351, 6.801], [2.119, 2.193, 6.752], [5.834, 2.175, 7.87], [3.102, 2.874, 9.313], [3.899, 4.96, 5.724], [3.391, 9.649, 11.208], [10.445, 3.09, 5.493], [4.702, 3.563, 6.052], [3.818, 5.13, 13.425], [4.2, 3.111, 11.827], [0.323, 5.365, 10.657], [9.844, 3.778, 12.507], [4.227, 7.565, 12.295], [4.478, 2.916, 10.275], [5.625, 4.051, 9.828], [9.142, 0.512, 9.807], [7.493, 2.953, 5.918], [5.411, 3.218, 14.228], [7.172, 6.558, 9.787], [9.359, 8.263, 10.463], [10.136, 5.341, 14.689], [9.209, 6.753, 8.284], [0.376, 6.528, 6.466], [5.028, 0.92, 8.535], [8.626, 9.966, 12.204], [9.854, 1.72, 8.949], [5.696, 10.062, 8.035], [9.309, 6.097, 6.836], [1.32, 4.409, 7.447], [4.201, 5.958, 12.107], [7.297, 10.16, 21.108], [2.442, 4.493, 16.213], [2.043, 2.424, 22.873], [5.548, 3.796, 21.398], [2.457, 0.383, 15.605], [10.197, 7.073, 16.822], [3.799, 6.38, 22.501], [1.533, 8.581, 19.049], [2.047, 3.794, 21.4], [6.721, 4.04, 15.408], [9.046, 9.046, 21.401], [0.382, 2.632, 16.721], [5.55, 5.234, 22.924], [7.24, 1.94, 18.782], [0.04, 6.818, 18.738], [7.296, 7.634, 20.916], [0.299, 6.381, 22.501], [0.294, 7.633, 20.916], [9.047, 7.676, 22.874], [5.641, 8.932, 19.328], [0.236, 10.123, 18.613], [5.549, 10.484, 22.923], [3.65, 4.426, 17.666], [3.659, 2.373, 17.28], [7.473, 3.139, 17.155], [0.388, 4.967, 18.228], [2.044, 7.674, 22.876], [9.366, 1.301, 18.47], [2.046, 9.045, 21.402], [7.299, 6.381, 22.5], [3.792, 7.633, 20.917], [5.543, 1.054, 19.002], [0.297, 1.132, 22.498], [0.297, 10.159, 21.11], [0.299, 2.973, 18.733], [7.344, 8.537, 16.631], [1.547, 1.055, 18.93], [2.01, 8.566, 15.854], [0.293, 2.383, 20.914], [5.866, 6.539, 18.67], [10.452, 10.162, 16.668], [8.715, 6.869, 15.183], [7.306, 8.04, 18.682], [9.047, 10.484, 22.924], [3.79, 2.383, 20.915], [7.178, 4.949, 18.331], [0.299, 4.91, 21.111], [2.048, 10.483, 22.925], [2.293, 3.452, 19.272], [5.544, 2.426, 22.869], [2.956, 6.078, 18.591], [4.054, 7.638, 18.746], [2.05, 5.233, 22.926], [3.798, 1.132, 22.499], [9.044, 2.426, 22.87], [3.797, 4.909, 21.11], [5.545, 7.675, 22.872], [9.047, 3.797, 21.398], [8.554, 6.414, 18.952], [7.298, 1.132, 22.497], [3.796, 10.159, 21.111], [8.819, 3.675, 19.302], [7.72, 5.706, 16.469], [5.546, 9.047, 21.4], [3.582, 1.513, 18.996], [7.293, 2.385, 20.914], [5.825, 3.691, 19.258], [9.364, 1.473, 16.151], [9.048, 5.234, 22.924], [7.51, 0.634, 16.856], [7.298, 4.912, 21.108], [10.44, 0.76, 14.523], [9.118, 8.964, 19.244], [7.693, 7.834, 13.709], [7.422, 10.257, 14.452], [3.566, 9.593, 16.37], [1.798, 9.423, 13.289], [10.094, 8.447, 14.59], [8.699, 2.964, 14.828], [5.415, 4.707, 16.767], [0.754, 5.335, 16.278], [2.279, 2.48, 15.761], [0.819, 9.68, 14.829], [4.175, 7.896, 16.741]]}, "structure_after_r2SCAN": {"cell_angstrom": [10.5, 10.5, 28.0], "elements": "Si O O Si Si O O O O Si O O O Si O Si O Si O O O O Si O Si Si Si Si O O Si O O O Si Si Si Si O O O O Si O O O Si O O O O O O O O Si O O O O O O O O O Si O Si O Si O Si O O O Hf O O Hf O Hf Hf Hf O O Hf Hf O Hf O O O Hf O Hf O O O O O Hf Hf O O Hf O Hf O O O O O O Hf Hf O O Hf O O O O O Hf O Hf O O O Hf O Hf O O O Hf Hf O O Hf O O O O O O O W O O O O Mg Mg W O", "tags": "011110101110101011011100011100110011010010000101001111111101111000100001212211212121211222211211112122212211112111122122121122222212211212112121111111111111", "positions_angstrom": [[6.169, 8.598, 8.456], [0.597, 10.064, 11.115], [9.878, 3.072, 9.814], [9.507, 9.856, 10.854], [6.706, 9.946, 15.859], [3.147, 6.063, 6.697], [3.043, 5.604, 10.95], [7.966, 6.501, 5.953], [5.293, 8.375, 9.861], [7.343, 9.345, 13.038], [5.086, 10.123, 15.656], [3.481, 0.656, 8.116], [5.725, 5.642, 11.716], [1.668, 5.991, 7.387], [5.95, 9.498, 12.189], [1.436, 3.488, 6.088], [2.65, 2.698, 13.876], [3.91, 3.456, 13.359], [7.749, 8.847, 8.647], [7.727, 5.14, 13.86], [5.09, 1.406, 10.083], [1.503, 7.646, 11.278], [9.06, 3.06, 6.433], [9.16, 4.525, 7.078], [2.323, 1.757, 8.304], [9.665, 4.223, 10.918], [6.626, 5.163, 10.478], [1.654, 6.275, 10.437], [2.502, 4.258, 5.074], [5.231, 5.897, 5.297], [8.396, 7.552, 9.374], [8.081, 4.55, 10.827], [0.892, 1.212, 8.826], [1.892, 6.64, 8.867], [4.748, 8.798, 11.337], [9.112, 4.25, 13.855], [6.396, 6.218, 6.441], [1.845, 9.179, 11.635], [6.425, 4.864, 7.378], [9.197, 1.808, 7.467], [3.328, 9.976, 17.97], [5.918, 7.503, 7.296], [6.14, 3.351, 6.801], [2.119, 2.193, 6.752], [5.834, 2.175, 7.87], [3.097, 2.887, 9.282], [3.899, 4.96, 5.724], [3.333, 9.641, 11.161], [10.445, 3.09, 5.493], [4.702, 3.563, 6.052], [3.811, 5.127, 13.411], [4.148, 3.135, 11.776], [0.294, 5.376, 10.638], [9.813, 3.786, 12.482], [4.211, 7.57, 12.27], [4.465, 2.926, 10.241], [5.61, 4.057, 9.8], [9.116, 0.521, 9.788], [7.493, 2.953, 5.918], [5.314, 3.139, 14.158], [7.156, 6.562, 9.772], [9.337, 8.259, 10.466], [10.014, 5.357, 14.659], [9.209, 6.753, 8.284], [0.376, 6.528, 6.466], [5.028, 0.92, 8.535], [8.551, 9.981, 12.156], [9.854, 1.72, 8.949], [5.696, 10.062, 8.035], [9.309, 6.097, 6.836], [1.32, 4.409, 7.447], [4.179, 5.962, 12.089], [7.067, 10.127, 20.979], [2.291, 4.466, 16.116], [1.813, 2.391, 22.745], [5.317, 3.763, 21.269], [2.297, 0.374, 15.495], [9.996, 7.13, 16.756], [3.569, 6.346, 22.372], [1.353, 8.57, 18.972], [1.817, 3.761, 21.272], [6.592, 4.042, 15.296], [8.816, 9.013, 21.272], [0.217, 2.549, 16.614], [5.32, 5.201, 22.796], [7.036, 1.902, 18.652], [-0.202, 6.787, 18.656], [7.065, 7.601, 20.788], [0.069, 6.348, 22.372], [0.064, 7.6, 20.788], [8.817, 7.642, 22.745], [5.429, 8.898, 19.202], [0.038, 10.09, 18.501], [5.319, 10.451, 22.795], [3.506, 4.387, 17.561], [3.48, 2.339, 17.183], [7.271, 3.106, 17.031], [0.174, 4.96, 18.085], [1.814, 7.641, 22.747], [9.186, 1.274, 18.365], [1.816, 9.012, 21.273], [7.069, 6.348, 22.371], [3.562, 7.6, 20.789], [5.344, 1.027, 18.917], [0.067, 1.098, 22.37], [0.067, 10.126, 20.982], [0.098, 2.955, 18.595], [7.164, 8.508, 16.506], [1.345, 1.016, 18.826], [1.831, 8.555, 15.812], [0.063, 2.35, 20.786], [5.653, 6.513, 18.541], [10.283, 10.137, 16.551], [8.546, 6.88, 15.098], [7.086, 8.003, 18.561], [8.817, 10.451, 22.795], [3.56, 2.35, 20.786], [6.968, 4.917, 18.21], [0.069, 4.877, 20.982], [1.818, 10.45, 22.796], [2.074, 3.432, 19.148], [5.314, 2.393, 22.741], [2.776, 6.045, 18.439], [3.84, 7.618, 18.607], [1.82, 5.2, 22.797], [3.567, 1.099, 22.37], [8.814, 2.393, 22.741], [3.567, 4.876, 20.982], [5.315, 7.642, 22.744], [8.817, 3.764, 21.27], [8.331, 6.38, 18.859], [7.068, 1.099, 22.368], [3.566, 10.126, 20.982], [8.593, 3.644, 19.175], [7.543, 5.708, 16.37], [5.316, 9.014, 21.271], [3.373, 1.468, 18.884], [7.062, 2.352, 20.785], [5.58, 3.674, 19.124], [9.19, 1.428, 16.028], [8.818, 5.201, 22.795], [7.336, 0.593, 16.809], [7.068, 4.878, 20.98], [10.268, 0.722, 14.397], [8.899, 8.936, 19.121], [7.546, 7.86, 13.631], [7.345, 10.289, 14.405], [3.405, 9.58, 16.246], [1.744, 9.407, 13.258], [9.977, 8.402, 14.453], [8.582, 2.974, 14.746], [5.259, 4.692, 16.644], [0.693, 5.475, 16.188], [2.108, 2.474, 15.648], [0.668, 9.663, 14.733], [4.031, 7.888, 16.609]]}, "run_times": ["melt and quench of 2 cells with the learned potential PET-MAD, 64 runs (156 atoms): 2,168 to 6,032 s each on 4 vCPUs (AMD EPYC, Intel Xeon).", "r²SCAN relaxation, 128 runs (156 atoms): 76 to 901 s each on 16 vCPUs (AMD EPYC, Intel Xeon).", "HSE06 single point, 4 runs (156 atoms): 387 to 695 s each on 16 vCPUs (AMD EPYC)."]}